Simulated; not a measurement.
{"formula": "Nb2CrRu", "space_group": "P4/mmm", "property": "optical response and colour of a metal", "method": {"name": "r²SCAN", "program": "dft", "known_error": "In our tests on 21 metals, its reflectance near 633 nm missed the measured one by 4 percentage points in the median, but by 19 to 28 in copper, TiN and AuAl₂, and in an earlier test by 38 in VN."}, "notes": ["The spectrum is that of independent particles, without local fields or spin–orbit coupling. The free electrons' damping isn't calculated, but taken as 0.1 eV. The transitions between bands are smeared by 0.1 eV, and their lifetimes, which would smooth peaks and dips, are left out.", "A reflectance is a flat surface's at normal incidence, and the colour is that of its mirror reflection in daylight. They and ε are means over polarisations. The film is free-standing and has that mean ε, and the sunlight is AM1.5G. The sphere is far smaller than the wavelength, and a value for a range is a mean over photon energy. The dip is the lowest clear local minimum from 390 to 750 nm, and its place is only rough.", "The lowest plasmon is taken as the first energy at which ε₁ rises through zero with an ε₂ under 2, or under 5 if that zero is sharp. The strongest peak of energy loss can lie far higher. Over 8 eV ε₁ often grazes zero, so the plasmon can be many eV wide, and another zero could have counted. Its energy hasn't been tested against measurement.", "The remaining notes are on the crystal's structure and ground state.", "r²SCAN puts the magnetic metals Cr, Fe and Co too low in energy beside many of their compounds, so one that has been made can seem unstable, most of all where that element is among its competing phases."], "values": {"unscreened_plasma_energy_of_free_electrons_eV": 4.18, "least_unscreened_plasma_energy_over_polarisations_eV": 3.9, "polarisation_of_plasmon_and_onset": "none, as they are those of the mean ε", "lowest_plasmon_eV": 10.9, "interband_onset_eV": null, "reflectance_percent": {"450 nm": 55, "550 nm": 60, "633 nm": 65, "650 nm": 65}, "permittivity_at_633_nm": {"ε1": -3.4, "ε2": 38}, "dip_in_reflectance": {"wavelength_nm": 460, "reflectance_percent": 55}, "interband_ε2": {"0.5 eV": 68, "0.75 eV": 54, "1 eV": 44, "1.25 eV": 43, "1.5 eV": 45, "2 eV": 36, "3 eV": 26, "5 eV": 18}, "plasmonic_quality_−ε1/ε2_at_633_nm": 0.09, "colour_CIELAB": {"L*": 82, "a*": 2, "b*": 5, "C*": 5}, "sunlight_absorbed_by_an_opaque_piece_percent": 37, "daylight_through_a_10_nm_film_percent": 14, "width_of_hyperbolic_range_eV": 0.0, "absorption_of_a_small_sphere_in_water_um2_per_um3": {"400 to 700 nm": 9.0, "700 to 1350 nm": 2.6}, "mean_interband_ε2_from_800_to_2500_nm": 49}, "structure": {"cell": {"a": 3.114, "c": 6.268}, "sites": [["Nb", "2g", 0, 0, 0.2402], ["Cr", "1c", 0.5, 0.5, 0], ["Ru", "1d", 0.5, 0.5, 0.5]], "relaxed_in": "r²SCAN", "starting_structure": "a calculated one from the Alexandria database"}, "ground_state": {"method": "r²SCAN", "program": "dft", "energy_above_hull_meV_per_atom": 49, "magnetic_order": "none"}, "notes_on_the_results": {"notes": ["The free electrons' plasma energy is 4.18 eV (4.3 across c and 3.9 along c). The mean ε₁ first rises through zero at 0.65 eV, but with an ε₂ of 64 that is too damped to count as a plasmon. The lowest zero that is sharp, or has little loss, is the plasmon at 10.90 eV.", "Up to 8 eV, the mean ε₂ of the transitions between bands has a local peak of 55 at 1.7 eV. It is already over 1 at 0.3 eV, the lowest energy that is looked at, so no onset is given. A clear window, in which it stays under 1 just above the plasmon, is looked for only where the plasmon lies under 5 eV.", "The absorption of a small sphere of it in water has no strong, clear peak between 0.5 and 5 eV, but rises to 26 μm² per μm³ by 5 eV. The sphere's plasmon needs ε₁ near −3.5 and a small ε₂.", "From 2.21 eV to 2.52 eV, ε₁ is negative for one polarisation and positive for another, and that is the widest of several such stretches. But to count as hyperbolic it has to be larger in size than ε₂ in both, and no such range is 0.05 eV wide. Within that stretch it comes nearest at 2.31 eV, where ε is −2.6 + 27i across c and 2.6 + 27i along c."]}, "run_times": {"this_property": ["r²SCAN single point with independent-particle optics (4 atoms, 968 k-points, 484-point k-mesh for the optics, 69 bands, k·p interpolation between the k-points): 43 s on 4 vCPUs (AMD EPYC)."]}}